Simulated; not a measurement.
{"formula": "Fe2TiO4", "space_group": "P2_1", "property": "altermagnetism and spin splitting", "method": {"name": "r²SCAN+U (U = 2.5 eV on Fe and 1.4 eV on Ti)", "program": "dft", "known_error": "Its classing of a given order agreed with a second analysis for all 137 antiferromagnets in our tests, so it is as sure as the calculated order and structure."}, "notes": ["The remaining notes are on the crystal's structure and ground state.", "In our tests on oxides, the gap in r²SCAN with a U missed measured ones by 0.5 eV on average, and was about as often too wide as too narrow.", "r²SCAN+U can choose the wrong magnetic order, or give one to a crystal that really has none.", "With a U, an order of the d orbitals can distort a crystal far more than it really does."], "caution": "The crystal's structure or ground state is in some doubt; see the notes after the results.", "values": {"is_altermagnet": false, "largest_spin_moment_within_a_sphere_μB": 3.38, "best_other_order_less_best_altermagnet_meV_per_magnetic_atom": -9.3}, "measured": ["Measured on Fe2TiO4 (phase not stated): ordered moment 4.2 μB (for Fe, 4.2 K)."], "structure": {"cell": {"a": 2.986, "b": 9.948, "c": 5.068, "beta": 95.42}, "sites": [["Fe", "2a", 0.0209, 0, 0.2829], ["Fe", "2a", 0.2085, 0.3571, 0.2221], ["Ti", "2a", 0.4225, 0.6977, 0.2362], ["O", "2a", 0.0413, 0.2822, 0.5549], ["O", "2a", 0.1122, 0.1555, 0.0003], ["O", "2a", 0.3782, 0.8856, 0.0462], ["O", "2a", 0.4139, 0.5412, 0.4429]], "relaxed_in": "r²SCAN+U (U = 2.5 eV on Fe and 1.4 eV on Ti)", "starting_structure": "a calculated one from the Materials Project"}, "ground_state": {"method": "r²SCAN+U", "program": "dft", "energy_above_hull_meV_per_atom": 45, "magnetic_order": "antiferromagnetic"}, "notes_on_the_results": {"notes": ["In the calculated order, spins are parallel out to 2.95 Å, and opposed in all of the Fe1–Fe1 pairs at 2.99 Å and in all of the Fe2–Fe2 pairs at 2.99 Å. An element's sites are numbered as they come in the structure. The real crystal's pattern can be another.", "It isn't an altermagnet, since a translation takes one spin's atoms to the other's, which makes the two spins' bands the same at every k-point. Of the orders that were searched, the best altermagnet lies 9.3 meV per Fe higher. That compares the best order of each sort on the structure and k-points of the search's rougher runs, and so leaves out what each gains by relaxing.", "The remaining notes are on the crystal's structure and ground state.", "The crystal's relaxation began in space group Cmc2_1 with 14 atoms in the primitive cell, and didn't keep that symmetry.", "Another structure of this formula, one built by analogy with a form of Mn₂TiO₄, in space group P4_3, lies 40 meV per atom below the crystal.", "Another structure of this formula, in space group C2/m, lies 34 meV per atom below the crystal.", "The lowest calculated mixture of competing phases rests on the fitted energy of Fe, with which that metal's compounds are usually off by 0.1 eV for each of its atoms, and seldom by over 0.3. Alloys and other metal-rich compounds of Fe are left out in r²SCAN+U, and one of them might lower the mixture.", "Against the structure on which the magnetic orders were first compared, the lowest one's relaxation strains the crystal by up to 11.0% and shifts atoms by up to 0.46 Å."]}}